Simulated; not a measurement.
{"fragment": "SiH3Cl", "formula": "SiH3Cl", "covered_by": "CH3*, 14 in the cell, or 10.3 a nm²", "face": "C54-TiSi₂(111)", "about": "Part of a network of reactions for the thermal atomic layer deposition of TiSi2 on itself. The slab was cut from the crystal at rev-vdW-DF2's lattice (a = 4.805, b = 8.267, c = 8.541 Å), and is 6.9 Å thick, with its lowest 42% of atoms held and Si outermost. In rev-vdW-DF2 it had the lowest surface energy of 26 endings of 9 low-index faces that aren't polar, each in its smallest cell, at chemical potentials midway between those of the film's equilibria with its two neighbouring solids. In rev-vdW-DF2's tests of this slab with Cl, CO and an adatom, a finer k-mesh than the energies' moved an energy of adsorption by up to 0.01 eV (1.1%), a wider cell (where the site was the same) by 0.006 eV (0.5%), and more held layers by 0.04 eV (3.5%), where the percentages are of those energies' mean size. The film is taken to be this form of the crystal, though it may grow in another, or be amorphous.", "method": "Plane-wave PAW DFT in our DFT code. rev-vdW-DF2 made the structures and vibrations, from starts that learned potentials proposed, and r²SCAN+rVV10, optB88-vdW and RPBE are single points on those structures. optB88-vdW is close kin to rev-vdW-DF2, so their agreement shows little. RPBE has no dispersion, so it binds large fragments too weakly, to the slab and to each other. A star marks what is adsorbed. Energies are electronic, with no zero-point energy unless they say so. PET-MAD ran with D3 dispersion. The slab is Ti24Si48, with its lowest 30 atoms held, in a cell of 1.36 nm² by 27.5 Å, with a dipole correction. Its k-mesh is 2×2 shifted for structures and 3×3 for energies, which are extrapolated from a Gaussian smearing of 0.2 eV. Each energy had a search for lower electronic states. rev-vdW-DF2's also tested for a magnet, and the other methods have spin only where it found one. In a bond or a structure the slab's atoms are marked (s) and the layer's (l), and z is from the slab's highest atom under the layer alone. Atoms count as bonded within 1.22 times the sum of their covalent radii plus 0.1 Å, and hollows of different stacking aren't told apart. Wavenumbers are with the slab held still, so by the reduced mass the stretch of a bond to one of its atoms is too low, by up to about half where that atom is much the lighter. The layer is held still too, so the stretch of a heavy atom's bond to one of its light atoms can be several times too low. The layer's copies are spectators, and whatever the equation names is added to them. Every structure has that same count, which stay whole on the slab but are arranged anew, and its energy is taken against the layer alone, as its own search arranged it, which needn't be the lowest way. What is added can squeeze the spectators into the rest of a small cell, which can cost more than on a wide face at this coverage. Only a metal atom that is added, bare or in a complex, may bond to spectators, and not if one of its ligands is their like. Any other bond to one counts as another species, and so as another step. Whether such a layer would form, or last at a process's temperature, isn't tested here.", "the_layer_alone_in_rev-vdW-DF2": {"copies_by_their_bonds": {"C to 1 Si": 9, "C to 1 Si and 1 Ti; H to 1 Ti": 3, "C to 1 Si and 1 Ti": 1, "C to 1 Si and 2 Ti; H to 1 Ti (×2)": 1}, "it_rebuilds_the_face": "It moves atoms of the slab by up to about 1.6 Å."}, "known_errors": ["Against 9 binding energies of H, O and small molecules on Ru, Rh and Ir, derived from measurements, the mean absolute error was 0.33 eV (29% of the mean size) in rev-vdW-DF2, 0.49 (43%) in r²SCAN+rVV10, 0.33 (29%) in optB88-vdW and 0.29 (25%) in RPBE. In rev-vdW-DF2, all of them were too strong. RPBE's error is mostly that of NH₃ and two alkanes, which it binds too weakly or not at all. In rev-vdW-DF2, 7 differences between them of over 0.2 eV (0.61 on average) were 25% off, and 100% had the right sign. So rev-vdW-DF2 missed our pass mark (0.2 eV and 25%, with differences under 50% off and 85% right in sign). Trends between faces are barely tested. No measured case had a halogen, a precursor or a large ligand, or was on Mo or a compound.", "That check is of clean faces. Among spectators only two values were checked, water's binding among O on Ru and CO's barrier to burning among O on Rh (with 0.44 of a layer, against the measured 0.5), and the mean absolute error was 0.18 eV (20% of the mean size) in rev-vdW-DF2, 0.33 (37%) in r²SCAN+rVV10, 0.18 (21%) in optB88-vdW and 0.27 (30%) in RPBE. These are too few for a pass.", "A lower arrangement may exist. A fragment that is no step's reactant has seldom had such a start.", "Of 161 random states and tops on covered faces, a search twice as long from another seed found one lower by over 0.1 eV for 29 (18%), by 1.12 eV at most, and only a higher one for 25. It found one for 1 of the 2 that had none.", "In 14 random cases with no spin in the narrower cells, VASP's r²SCAN+rVV10 gave the saddles' heights over their two ends within 0.008 eV of this program's on average (1.0% of their mean size), and 0.04 eV at worst."], "search": "The learned potential PET-MAD relaxed 112 starts, and then 64 changes to the lowest. The starts brought the free molecule down onto the layer or into a hole in it, or took its poses from the clean face, so a lower form may lie behind a barrier. One more had DFT's state on the clean face, held while the spectators settled. Some were set aside, as two spectators came within bonding distance (48 starts); one of the slab's atoms left its site (14 starts); a spectator broke up (2 starts); a spectator rose out of contact with the slab (2 starts). Another learned potential relaxed the lowest again. DFT relaxed 6 of the proposed structures.", "reaction": "SiH3Cl(g) → SiH3Cl*", "its_energy_eV": {"covered": {"rev-vdW-DF2": -0.29, "r²SCAN+rVV10": -0.3, "optB88-vdW": -0.39, "RPBE": 0.14, "range": "0.53 eV, 189% of their mean size (0.10 eV without RPBE)", "signs": "differ, but only by RPBE's"}, "clean": {"rev-vdW-DF2": -0.28, "r²SCAN+rVV10": -0.28, "optB88-vdW": -0.35, "RPBE": 0.14}}, "rise_from_the_clean_face_eV": {"rev-vdW-DF2": 0.0, "r²SCAN+rVV10": -0.02, "optB88-vdW": -0.03, "RPBE": 0.0, "range": "0.03 eV, of values near zero (0.03 eV without RPBE)", "signs": "too near zero to tell"}, "in_rev-vdW-DF2": {"bonded": "it lies clear of the slab", "bonded_on_the_clean_face": "no bond to the slab", "bonds_to_the_slab_Å": "none, and the nearest contact is 4.93 Å", "own_bonds_Å": {"Si1–H2": 1.49, "Si1–H3": 1.49, "Si1–H4": 1.49, "Si1–Cl5": 2.08}, "bader_charge_e": -0.0, "bader_charges_e": {"Si1": 2.69, "H2": -0.64, "H3": -0.65, "H4": -0.64, "Cl5": -0.76}, "work_function_eV": {"the_layer_alone": 3.66, "with_it": 3.56}, "wavenumbers_cm-1": "25 30 44 49 62 106 513 637 637 910 921 924 2180 2197 2199", "to_the_nearest_spectators_Å": ["H2–H(l) 2.47", "Cl5–H(l) 2.93", "Cl5–H(l) 3.09"], "structure_Å": "Si1 0.00 0.00 4.76; H2 1.38 0.38 4.36; H3 -0.17 0.12 6.23; H4 -1.01 0.82 4.04; Cl5 -0.30 -1.99 4.25; H(l) 1.98 1.54 2.27; H(l) 0.78 -3.17 1.80; H(l) -1.30 -2.93 1.48"}, "doubts": ["Some of these results are doubtful; see the notes after them."], "notes_on_the_results": {"doubts": ["SiH3Cl*, with the layer, moves an atom of the slab by about 1.66 Å, so it doesn't simply lie on the face as that was cut.", "SiH3Cl* on the clean face has a pose 0.24 eV lower in rev-vdW-DF2 that counts as broken, though its Si–H distance is only 1.93 Å, so its energy depends on where a bond is taken to end.", "In rev-vdW-DF2 3 of 5 starts of SiH3Cl* on the clean face didn't stay as they were. The lowest of those became SiH2Cl* + H*, 0.24 eV below the given state, which may be short-lived."]}, "run_times": ["a search for a fragment's layers with the learned potential PET-MAD (168 atoms): 6,295 s on 16 vCPUs (AMD EPYC).", "anneals by molecular dynamics, and relaxations with a learned potential, and not DFT (128 atoms): 128 s on one shared H100.", "relaxations with a learned potential, and not DFT, 2 runs (128 to 133 atoms): 2 s each on one shared H100.", "rev-vdW-DF2 relaxation of a slab in our DFT code, 11 runs (128 to 133 atoms): 101 to 1,173 s each on 16 vCPUs (AMD EPYC, Intel Xeon).", "rev-vdW-DF2 single point on a slab in our DFT code, with a search for lower electronic states, 6 runs (128 to 133 atoms): 39 to 530 s each on 16 vCPUs (AMD EPYC, Intel Xeon).", "a search for a fragment's poses with the learned potential PET-MAD (77 atoms): 206 s on 16 vCPUs (AMD EPYC).", "a search for a fragment's poses among spectators with the learned potential PET-MAD (133 atoms): 1,081 s on 16 vCPUs (AMD EPYC).", "a search for spectators' places around a held fragment with the learned potential PET-MAD (133 atoms): 536 s on 16 vCPUs (Intel Xeon).", "r²SCAN+rVV10 single point on a slab in our DFT code, with a search for lower electronic states, 3 runs (128 to 133 atoms): 168 to 569 s each on 16 vCPUs (AMD EPYC, Intel Xeon).", "optB88-vdW single point on a slab in our DFT code, with a search for lower electronic states, 3 runs (128 to 133 atoms): 53 to 68 s each on 16 vCPUs (AMD EPYC).", "RPBE single point on a slab in our DFT code, with a search for lower electronic states, 3 runs (128 to 133 atoms): 31 to 42 s each on 16 vCPUs (AMD EPYC).", "rev-vdW-DF2 force constants of an adsorbate by finite differences in our DFT code (133 atoms): 400 s on 16 vCPUs (AMD EPYC)."]}